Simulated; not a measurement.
{"what": "Modifying a surface, as before an etch: H replaced by Br, on Si(110), with one H on each top Si atom", "coverage": "9 exchanges in the cell, which is 7.2 per nm², or 3/2 for each (1×1) cell of the unreconstructed face", "series": "The coverage changes, through 1, 3, 6, 9 and 12 in the cell.", "method": "Plane-wave PAW DFT in our DFT code, with a smooth cutoff centred on 570 eV, a Γ-centred 3×3 mesh, a dipole correction, and Gaussian smearing of 0.02 eV, extrapolated to zero. Slabs and gases were relaxed in r²SCAN+rVV10. RPBE, rev-vdW-DF2 and HSE06 are single points on the r²SCAN+rVV10 structures and lattice, and of those only rev-vdW-DF2 has dispersion. The cell keeps the untreated lattice, so a modified layer can be strained. Energies have no zero-point, thermal or spin–orbit terms, and none is a barrier. Each slab's energy had a search for lower electronic states, spin-polarised ones included (a lighter one in HSE06). Each gas is the lowest of a few shapes, in each functional's own lowest spin, which needn't be the measured ground state.", "starting_surface": "H₂₄Si₆₀, over 125.4 Å². The slab was cut from the bulk crystal, with 5 atomic layers and an H-capped back. The lowest layer and its H are held.", "search": "Basin hopping with short anneals, on the learned potentials PET-MAD-XS and PET-MAD-S (1.6), which have no spin, tried 10,898 structures, with the added atoms on the surface, in its bonds and beneath it. From the lowest, 200 more were tried on another learned potential. The lowest structures on like materials, at a lower coverage (repeated at other sites) and with other added elements were also tried here, first on a learned potential. The surface's own atoms could move, but none was added or lost beyond the exchange, which fixes only the net composition. A structure didn't count if a molecule had come off (but for a hydride that hydrogen bonds hold), if two like added atoms had bonded, if one lay among the held atoms, or if it stood over 6 Å above the starting top. DFT calculated 17 of them and relaxed 6, with PET-MAD-S choosing the optimiser's steps. The lowest in this cell needn't be the real surface's form, nor one that it can reach.", "known_errors": "This kind's check against measurements passed for structures, and missed for energies and levels. In r²SCAN+rVV10, 25 bond lengths of adatoms on metals, Si and Ge were off by a mean 1.3% (0.03 Å), and the commonest site was right in all 30 layers, though for I on Ni(100) the lowest structure was a rebuilt one, and not the measured overlayer. It overbound H, O, Cl and I on metals by a mean 12% of the bond to the free atom (0.41 eV in 14 cases, against a mark of 8%), and by 28% in the four with a halogen. On those 14, rev-vdW-DF2 erred by 12% and RPBE by 5%. They take the lowest calculated coverage, which can be below the measured one. In r²SCAN+rVV10, eight changes of a work function, ionisation energy or electron affinity were off by a mean 38% (0.51 eV, against a mark of 25%), and 11 of 12 measured signs were right. The largest error was 87% (2.6 eV), for O on diamond, where the search found a rebuilt layer that the real surface needn't have. No binding energy was checked on a semiconductor. Against nine measured enthalpies of reactions among main-group gases, the bare electronic energies were off by a mean 2% (0.16 eV) in r²SCAN+rVV10, 8% in RPBE, 5% in rev-vdW-DF2 and 2% in HSE06. Against four of tungsten's fluorides, which also lack spin–orbit coupling, r²SCAN+rVV10 overbound by a mean 7% (0.9 eV). Removal energies haven't been checked against measurements, and aren't etch rates. They can jump by several eV between coverages, with how well the hole heals. Of about 1,600 whose remaining atoms another calculation also reached, a fifth were over 10% lower with the rest in its lowest known form. RPBE's removal energies can be far below the others'. In one test each on Si, TiN and HfO₂, relaxing the slabs in RPBE at its own volume raised them by 1, 5 and 19% (up to 0.65 eV), which closed under a fifth of that difference. A second search, twice as hard and from another seed, ended over 0.05 eV a cell above or below the first in 3 of 78 plain overlayers, and in 33 of 76 rebuilt layers. Those 33 differed by a median 3% of the mean reaction energy (0.04 eV), and four by over 10%. On the same structures and one k-point, VASP differed from our DFT code by a mean 0.7% in both 173 reaction energies (0.01 eV) and 100 removal energies (0.03 eV). Lower structures can still have been missed. A rebuilt layer's shift of levels depends on the structure that its search ended in, which all the methods share. In 76 such layers a second search moved it by a mean 22% (0.24 eV) in r²SCAN+rVV10, and by up to 2 eV, with a change of sign. It moved 78 plain overlayers' shifts by a mean 4%, and seven of those by 0.05 to 0.5 eV.", "lowest_structure_in_r²SCAN+rVV10": "Back bonds broken in the cell, besides those of the atoms that were exchanged: 3. Added atoms that lie beneath a neighbour: 0. Atoms other than H, N, O, S and halogens that lie over 1.2 Å from the starting places that they best match: 3 Si (up to 3.6 Å). New bonds among the surface's own atoms: 3 Si–Si. A structure with no broken back bond, and no added atom beneath a neighbour, is within 0.01 eV for each added atom, which is too near to rank.", "reaction_energies_eV (negative is downhill)": [{"reaction": "H(surface) + HBr(g) → Br(surface) + H₂(g)", "mean_from_the_starting_surface": {"r²SCAN+rVV10": -0.72, "RPBE": -0.42, "rev-vdW-DF2": -0.71, "HSE06": -0.48}, "methods_on_its_sign": "they agree", "mean_from_6_to_9_in_the_cell": {"r²SCAN+rVV10": -0.46, "RPBE": -0.31, "rev-vdW-DF2": -0.47, "HSE06": -0.28}}, {"reaction": "H(surface) + 1/2 Br₂(g) → Br(surface) + 1/2 H₂(g)", "mean_from_the_starting_surface": {"r²SCAN+rVV10": -1.24, "RPBE": -0.9, "rev-vdW-DF2": -1.15, "HSE06": -1.03}, "methods_on_its_sign": "they agree"}], "taking_off_an_atom": {"about": "The energy to take one atom of the surface into the gas, alone or with ligands from within 5 Å. PET-MAD-S ranked up to 12 unlike atoms that have enough within that reach, mostly with only their own and the nearest others, and DFT relaxed what the easiest of those left behind. That had no further search, so each value is an upper bound on its reaction's energy in this cell. A lone atom was taken from a modified site. Bonds and moves are net changes, since a like atom can drop into the hole. Only these products were tried.", "from_this_surface": [{"leaves_as": "SiBr(g)", "its_unpaired_electrons_in_r²SCAN+rVV10": 1, "energy_eV": {"r²SCAN+rVV10": 5.61, "RPBE": 4.34, "rev-vdW-DF2": 5.22, "HSE06": 5.2}, "methods_on_the_sign": "they agree", "bonds_cut": {"Si–Si": 3}, "net_bonds_gained_by_the_rest": {"Si–Si": 1}, "its_ligands": "It had 1 of its 1 ligand already.", "atoms_tried": 6, "largest_move_of_the_rest_Å": 1.49}, {"leaves_as": "SiBr₂(g)", "its_unpaired_electrons_in_r²SCAN+rVV10": 0, "energy_eV": {"r²SCAN+rVV10": 4.62, "RPBE": 2.7, "rev-vdW-DF2": 3.97, "HSE06": 3.98}, "methods_on_the_sign": "they agree", "bonds_cut": {"Si–Si": 3, "Si–Br": 1}, "net_bonds_gained_by_the_rest": {"Si–Si": 2}, "its_ligands": "It had 1 of its 2 ligands, and took 1 from other atoms.", "atoms_tried": 6, "largest_move_of_the_rest_Å": 1.15}, {"leaves_as": "SiBr₄(g)", "its_unpaired_electrons_in_r²SCAN+rVV10": 0, "energy_eV": {"r²SCAN+rVV10": 5.27, "RPBE": 3.07, "rev-vdW-DF2": 4.7, "HSE06": 4.47}, "methods_on_the_sign": "they agree", "bonds_cut": {"Si–Si": 3, "Si–Br": 3}, "net_bonds_gained_by_the_rest": {"Si–Si": 1}, "its_ligands": "It had 1 of its 4 ligands, and took 3 from other atoms.", "atoms_tried": 4, "largest_move_of_the_rest_Å": 1.23}], "from_the_starting_surface": [{"leaves_as": "SiH(g)", "its_unpaired_electrons_in_r²SCAN+rVV10": 1, "energy_eV": {"r²SCAN+rVV10": 6.34, "RPBE": 5.36, "rev-vdW-DF2": 5.85, "HSE06": 6.21}, "methods_on_the_sign": "they agree", "bonds_cut": {"Si–Si": 3}, "net_bonds_gained_by_the_rest": {"Si–Si": 2}, "its_ligands": "It had 1 of its 1 ligand already.", "atoms_tried": 2, "largest_move_of_the_rest_Å": 1.29, "doubts": ["Some of these results are doubtful; see the notes after them."], "notes_on_the_results": {"doubts": ["It has little or no gap in r²SCAN+rVV10, and the mesh was chosen for a slab with one."]}}]}, "the_modified_layer": {"about": "All in r²SCAN+rVV10, as means over each group. For the surface's own atoms, two numbers are the values before and after the modification. Bonds are judged by distance. A back bond joins two of the starting surface's atoms, other than H and terminal groups, and counts as broken once it's 25% longer or another atom has gone into it. ICOHP (more negative for a stronger covalent bond, and not a bond energy) and the bond order ICOBI come from our DFT code's own, still provisional projection, and compare only between bonds of the same elements. Bader's charges are left out where their basins are in doubt. Löwdin's depend on the projection, and show only trends.", "added_atoms": [{"atoms": "9 Br, bonded to 1 Si", "height_over_those_Å": 1.68, "Bader_charge_e": -0.67, "Löwdin_charge_e": -0.14, "Br–Si": {"length_Å": 2.227, "ICOHP_eV": -6.39, "ICOBI": 0.93}}], "lowest_and_highest_added_atom_over_the_starting_top_Å": [0.11, 2.23], "mean_distance_to_the_nearest_like_added_atom_Å": {"Br": 3.59}, "the_surface's_atoms": [{"atoms": "9 Si, bonded to 1 Br of the added atoms", "rise_Å": 0.57, "Bader_charge_e": [0.67, 0.63], "change_of_Löwdin_charge_e": 0.15, "back_bonds_an_atom": {"before": 3.0, "kept": 2.7, "broken": 0.3, "new": {"Si": 0.3}}, "kept_back_bonds": {"to": "Si", "length_Å": [2.345, 2.355], "ICOHP_eV": [-5.57, -5.42], "ICOBI": [0.951, 0.886]}}], "broken_back_bonds_in_the_cell": 3}, "levels_eV": {"about": "The edges are the highest filled and lowest empty levels on the mesh, from the vacuum over the top face. The whole slab's are often states of its untreated back, so the upper half's take only levels with a third or more of their weight above about the starting slab's middle, and can jump by 1 eV or more as a level crosses that share. They are a thin slab's, which may be surface states, and aren't the bulk's ionisation energy or electron affinity.", "edges": {"r²SCAN+rVV10": {"before": {"whole_slab": [-4.82, -3.59], "upper_half": [-4.82, -3.59]}, "after": {"whole_slab": [-5.67, -4.57], "upper_half": [-5.67, -4.57]}}, "HSE06": {"before": {"whole_slab": [-5.05, -3.4], "upper_half": [-5.05, -3.4]}, "after": {"whole_slab": [-5.96, -4.44], "upper_half": [-5.96, -4.44]}}}, "rise_of_the_vacuum_level_over_the_held_atoms'_potential": {"r²SCAN+rVV10": 0.82, "RPBE": 0.74, "rev-vdW-DF2": 0.76, "HSE06": 0.89}}, "other_structures": {"others_that_r²SCAN+rVV10_relaxed_to_within_0.01_to_0.2_eV_a_cell": 0, "some_with_other_sites_or_bonds (which needn't be the next lowest)": [{"r²SCAN+rVV10_energy_above_this_one_eV_a_cell": 0.0, "added_atoms": "9 Br bonded to 1 Si. Broken bonds of the surface's own: 0."}]}, "structure": {"about": "Relaxed in r²SCAN+rVV10, in Cartesian Å, and without its 48 deepest atoms.", "cell": [[11.531, 0.0, 0.0], [0.0, 10.872, 0.0], [0.0, 0.0, 30.0]], "added": ["Br 5.77 2.29 14.32", "Br 1.92 2.29 14.32", "Br 9.61 2.29 14.32", "Br 7.69 6.37 12.85", "Br 3.84 6.37 12.85", "Br 0.00 6.37 12.85", "Br 3.84 9.77 12.20", "Br 7.69 9.77 12.20", "Br 0.00 9.77 12.20"], "others": ["Si 5.77 2.08 12.12", "Si 9.61 2.08 12.12", "Si 1.92 2.08 12.12", "Si 3.84 0.95 11.35", "Si 7.69 0.95 11.35", "Si 0.00 0.95 11.35", "Si 3.84 5.32 10.87", "Si 7.69 5.32 10.87", "Si 0.00 5.32 10.87", "Si 5.77 4.00 10.80", "Si 9.61 4.00 10.80", "Si 1.92 4.00 10.80", "H 9.61 9.03 10.15", "H 1.92 9.03 10.15", "H 5.77 9.03 10.15", "Si 3.84 6.77 9.01", "Si 7.69 6.77 9.01", "Si 0.00 6.78 9.01", "Si 3.84 1.38 8.99", "Si 7.69 1.38 8.99", "Si 0.00 1.38 8.99", "Si 1.92 8.12 8.97", "Si 5.77 8.12 8.97", "Si 9.61 8.12 8.97", "Si 1.92 2.74 8.83", "Si 5.77 2.74 8.83", "Si 9.61 2.74 8.83"]}, "run_times": ["r²SCAN+rVV10 relaxation of the starting surface in our DFT code, with other functionals' single points (84 atoms): 344 s on 16 vCPUs (AMD EPYC).", "r²SCAN+rVV10 relaxations of a gas in our DFT code, with other functionals' single points, 7 runs (2 to 5 atoms): 29 to 682 s each on 8 vCPUs (AMD EPYC, Intel Xeon).", "relaxations with the treatment undone, on the learned potential PET-MAD-S (1.6): 121 s on 16 vCPUs (Intel Xeon).", "r²SCAN+rVV10 relaxations of the surfaces that products leave behind, in our DFT code, with other functionals' single points, 2 runs (79 to 82 atoms): 886 to 6,330 s each on 16 vCPUs (AMD EPYC, Intel Xeon).", "HSE06 single points in our DFT code, from r²SCAN+rVV10's states (84 atoms): 1,144 s on 32 vCPUs (Intel Xeon).", "a look for atoms to remove, on the learned potential PET-MAD-S (1.6), 2 runs: 26 to 28 s each on 16 vCPUs (AMD EPYC, Intel Xeon).", "basin hopping on the learned potentials PET-MAD-XS and PET-MAD-S (1.6), 2 runs (84 atoms): 1,370 to 1,676 s each on 16 vCPUs (AMD EPYC, Intel Xeon).", "random changes to structures, with no calculation: 6 s on 4 vCPUs (AMD EPYC).", "relaxations with a learned potential, and not DFT, 4 runs (84 atoms): 1 to 9 s each on one shared H100.", "r²SCAN+rVV10 relaxations of a coverage's candidates in our DFT code, with other functionals' single points (84 atoms): 1,009 s on 16 vCPUs (AMD EPYC).", "HSE06 single points in our DFT code, from r²SCAN+rVV10's states (84 atoms): 96 s on one H100."]}